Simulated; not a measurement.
{"formula": "CoRh2O4", "space_group": "Fd-3m", "property": "dielectric response", "method": {"name": "r²SCAN+U (U = 2.3 eV on Co) finite displacements for the vibrations and the Born charges, by forces and Berry phases, and HSE06 perturbation theory for the electronic permittivity, at 0 K, in its magnetic order", "program": "dft", "known_error": "In our tests of this method on magnetic insulators in which HSE06 gave a value, most of them with a U, the electronic permittivity was typically 5% from the measured one (12 crystals, whose mean errors reached 10%), and the static one typically 7% (15, many measured at room temperature, whose mean errors reached 21%)."}, "notes": ["Perturbation theory here doesn't take r²SCAN with spin, so the electronic permittivity is HSE06's, on the same structure.", "The indices and the reflectance, at normal incidence, hold well below the gap and above the vibrations, and the polarisability is by Clausius and Mossotti's relation.", "Tensors have x along a and y in the plane of a and b, and a Born tensor is that of the atom at its site's listed position, with a row for each direction of the field.", "The listed frequencies are harmonic, at Γ and transverse, with each degenerate set given once. Stability away from Γ wasn't calculated.", "The remaining notes are on the crystal's structure and ground state.", "In our tests on oxides, the gap in r²SCAN with a U missed measured ones by 0.5 eV on average, and was about as often too wide as too narrow.", "r²SCAN+U can choose the wrong magnetic order, or give one to a crystal that really has none."], "caution": "Some of these results are doubtful; see the notes after them.", "values": {"static_permittivity": 10.1, "electronic_permittivity": 6.15, "ionic_permittivity": 3.94, "refractive_index": 2.48, "principal_refractive_indices": [2.481, 2.481, 2.481], "birefringence": 0.0, "reflectance_below_the_gap": 0.181, "electronic_polarisability_Å3_per_formula_unit": 11.7, "static_permittivity_tensor": [[10.1, 0, 0], [0, 10.1, 0], [0, 0, 10.1]], "electronic_permittivity_tensor": [[6.15, 0, 0], [0, 6.15, 0], [0, 0, 6.15]], "born_charges_e": [{"site": "Co", "mean": 2.53}, {"site": "Rh", "mean": 2.98, "tensor": [[2.98, 0.47, 0.47], [0.47, 2.98, 0.47], [0.47, 0.47, 2.98]]}, {"site": "O", "mean": -2.12, "tensor": [[-2.12, -0.07, -0.07], [-0.07, -2.12, -0.07], [-0.07, -0.07, -2.12]]}], "infrared_active_frequencies_cm-1": [195, 305, 523, 563], "permittivity_that_each_adds": [0.72, 0.08, 3.05, 0.09], "other_optical_frequencies_cm-1": [181, 187, 286, 384, 460, 470, 475, 481, 505, 553, 598, 614], "highest_polar_longitudinal_frequency_cm-1": 646}, "structure": {"origin_choice": 2, "cell": {"a": 8.528}, "sites": [["Co", "8a", 0.125, 0.125, 0.125], ["Rh", "16d", 0.5, 0.5, 0.5], ["O", "32e", 0.26, 0.26, 0.26]], "relaxed_in": "r²SCAN+U (U = 2.3 eV on Co)", "starting_structure": "a calculated one from the Materials Project"}, "ground_state": {"method": "r²SCAN+U", "program": "dft", "energy_above_hull_meV_per_atom": 0, "magnetic_order": "antiferromagnetic"}, "notes_on_the_results": {"notes": ["Of the 3.94 that the ions add to the mean permittivity, 3.05 comes from the vibration at 523 cm⁻¹ (kinetic energy 78% O and 21% Rh) and 0.72 from that at 195 cm⁻¹ (64% Co and 30% Rh). The polar vibrations' mean frequency, weighted by what each adds and taken over inverse squares, is 356 cm⁻¹.", "The lowest optical vibration's kinetic energy is 87% Rh and 13% O, and the highest one's 100% O.", "Where the gap without exact exchange is narrow or closed, as it is here, HSE06's electronic permittivity can be far off.", "The structure's symmetry forbids piezoelectricity.", "For comparison, the crystal was relaxed again and calculated wholly in PBEsol, with a U of 3.32 eV on Co. Its volume there is 1.7% smaller. That gives a mean electronic permittivity of 10.83 and a static one of 15.0, with the lowest vibration at 179 cm⁻¹. That relaxation, and any run in PBEsol with phonons or Berry phases, count in this record's times, but not in its values."]}, "run_times": {"this_property": ["r²SCAN+U finite-difference Γ-point phonons with their ground state (14 atoms, 5×5×5 k-mesh, spin-polarised): 3.5 min on 16 vCPUs (AMD EPYC).", "r²SCAN+U single point with Berry-phase polarisation, 2 runs (14 atoms, 6×6×6 k-mesh, spin-polarised): 66 s to 2.4 min each on 4 vCPUs (AMD EPYC).", "r²SCAN+U single point with Berry-phase polarisation, 3 runs (14 atoms, 6×6×6 k-mesh, spin-polarised): 71 to 77 s each on 16 vCPUs (AMD EPYC), summing to 3.7 min.", "HSE06 single point (14 atoms, 4×4×4 k-mesh, spin-polarised): 77 s on 16 vCPUs (AMD EPYC).", "HSE06 DFPT permittivity and Born charges with their ground state (14 atoms, 4×4×4 k-mesh, 6×6×6 k-mesh for the field's response in a reduced basis, 2×2×2 k-mesh for the exact exchange in that response, spin-polarised): 9.2 min on 32 vCPUs (AMD EPYC).", "PBEsol+U single point, 6 runs (14 atoms, spin-polarised): from 8 s (4×4×4 k-mesh, light settings) to 24 s (8×8×8 k-mesh) on 4 vCPUs (AMD EPYC), summing to 79 s.", "PBEsol+U search for the lowest filling of the orbitals, 2 runs (14 atoms, 16 k-points, spin-polarised, light settings): 6 to 15 s each on 4 vCPUs (AMD EPYC).", "PBEsol+U relaxation (14 atoms, 5×5×5 k-mesh, spin-polarised, 6 steps): 19 s on 4 vCPUs (AMD EPYC).", "PBEsol+U single point with band energies, 3 runs (14 atoms, 7×7×7 k-mesh, spin-polarised): from 22 s (bands at 11 k-points) to 35 s (bands at 49 k-points) on 4 vCPUs (AMD EPYC), summing to 83 s.", "PBEsol+U DFPT Γ-point phonons, permittivity and Born charges with their ground state (14 atoms, 7×7×7 k-mesh, 8×8×8 k-mesh for the field's response in a reduced basis, spin-polarised): 6.7 min on 16 vCPUs (AMD EPYC).", "Together these used 9.4 vCPU-hours."]}}